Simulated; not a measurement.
{"formula": "ZrNiSn", "space_group": "F-43m", "property": "the elastic constants, and the bulk, shear and Young's moduli", "method": {"name": "small strains, starting from the crystal as relaxed in r²SCAN+D4", "program": "our DFT code", "run_in": "r²SCAN+D4", "as_run": ["Our DFT code strained the relaxed crystal, in r²SCAN+D4."], "in_general": "The cell is strained slightly along each independent direction, its atoms are relaxed, and the elastic constants are read from the stresses, in the ground state's own method and magnetic order. The moduli are Hill's means for a dense polycrystal at 0 K. They say how a perfect crystal gives at first, and nothing of when it yields or breaks. Our DFT code, VASP or ABINIT gives the forces and stresses, and our own scripts fit the constants to them. Outside our DFT code they also relax the atoms, and they correct VASP's stress for its cutoff."}, "notes": ["Our DFT code strained the relaxed crystal, in r²SCAN+D4."], "values": {"bulk_modulus_in_GPa": 134, "shear_modulus_in_GPa": 82, "Young's_modulus_in_GPa": 205}, "structure": {"cell": {"a": 6.1}, "sites": [["Zr", "4a", 0, 0, 0], ["Ni", "4c", 0.25, 0.25, 0.25], ["Sn", "4b", 0.5, 0.5, 0.5]], "relaxed_in": "r²SCAN+D4", "starting_structure": "a calculated one from the Materials Project"}, "notes_on_the_results": {"notes": ["Elastic constants in GPa (atoms relaxed under strains of about 1%): C₁₁ = 262, C₁₂ = 70.4, C₄₄ = 74.5.", "A polycrystal, by Hill's mean: bulk modulus 134 GPa, shear modulus 82.3 GPa, Young's modulus 205 GPa, Poisson's ratio 0.25.", "A scan of these strained cells with the program dftd4 found no sharp step in D4."]}, "run_times": {"this_calculation": ["Our DFT code, r²SCAN+D4 relaxation in a fixed cell for the elastic constants, 3 runs (3 atoms, 1,024 k-points): from 8 s (1 step) to 1.7 min (5 steps) on 4 vCPUs, summing to 3.5 min.", "dftd4, D4 dispersion coefficients under strain (3 atoms): 1 s on 4 vCPUs (Intel Xeon).", "Together these used 14 vCPU-minutes."]}}